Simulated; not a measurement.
{"formula": "La3Ni6P5", "space_group": "Pmmn", "property": "electric field gradients and quadrupole couplings", "method": {"name": "r²SCAN", "program": "our DFT code", "known_error": "In our tests on 74 crystals, 83 quadrupole couplings of various elements lay typically 10% from the measured ones, and within 25% four times in five, though small ones can be far off."}, "notes": ["The gradients are for atoms at rest. Vzz is the tensor's principal value of largest size. A coupling is the size of eQVzz/h, for the isotope's tabulated quadrupole moment Q (Stone, IAEA, INDC(NDS)-0833, 2021). A site's number counts its element's sites in the structure's order.", "The gradient at Ni1, Ni2, Ni3 and Ni4 is less sure than the known error says. In our repeats of gradients over 0.3 × 10²¹ V/m² that passed our other checks, our DFT code's and VASP's sizes differed by over a quarter at 17 of 48 sites of Ni and 12 of 44 of Ir, against 4% of all others."], "caution": "Some of these results are doubtful; see the notes after them.", "values": {"sites": {"La1": {"Vzz_1e21_V_per_m2": 4.66, "asymmetry": 0.76, "Vzz_axis": "along a", "isotope": "139La", "quadrupole_coupling_size_MHz": 23.2, "highest_NQR_line_MHz": 4.67}, "La2": {"Vzz_1e21_V_per_m2": 8.14, "asymmetry": 0.06, "Vzz_axis": "at 59° to its shortest bond (to Ni)", "isotope": "139La", "quadrupole_coupling_size_MHz": 40.6, "highest_NQR_line_MHz": 8.69}, "Ni1": {"Vzz_1e21_V_per_m2": -2.84, "asymmetry": 0.33, "isotope": "61Ni", "quadrupole_coupling_size_MHz": 11.1, "highest_NQR_line_MHz": 5.67}, "Ni2": {"Vzz_1e21_V_per_m2": -1.56, "asymmetry": 0.91, "isotope": "61Ni", "quadrupole_coupling_size_MHz": 6.11, "highest_NQR_line_MHz": 3.45}, "Ni3": {"Vzz_1e21_V_per_m2": 1.28, "asymmetry": 0.49, "isotope": "61Ni", "quadrupole_coupling_size_MHz": 5.0, "highest_NQR_line_MHz": 2.6}, "Ni4": {"Vzz_1e21_V_per_m2": 1.46, "asymmetry": 0.48, "isotope": "61Ni", "quadrupole_coupling_size_MHz": 5.72, "highest_NQR_line_MHz": 2.97}, "P1": {"Vzz_1e21_V_per_m2": 0.44, "asymmetry": 0.99}, "P2": {"Vzz_1e21_V_per_m2": -5.41, "asymmetry": 0.79}, "P3": {"Vzz_1e21_V_per_m2": 2.5, "asymmetry": 0.03}}}, "structure": {"origin_choice": 2, "cell": {"a": 3.889, "b": 11.83, "c": 9.712}, "sites": [["La", "2a", 0.25, 0.25, 0.25], ["La", "4e", 0.25, 0.5932, 0.2438], ["Ni", "2b", 0.25, 0.75, -0.0008], ["Ni", "2b", 0.25, 0.75, 0.5148], ["Ni", "4e", 0.25, 0.0765, 0.4918], ["Ni", "4e", 0.25, 0.5649, 0.8879], ["P", "2a", 0.25, 0.25, 0.5998], ["P", "4e", 0.25, 0.1106, 0.9987], ["P", "4e", 0.25, 0.5777, 0.636]], "relaxed_in": "r²SCAN", "starting_structure": "a calculated one from the Alexandria database"}, "ground_state": {"method": "r²SCAN", "program": "our DFT code", "energy_above_hull_meV_per_atom": 87, "magnetic_order": "none"}, "notes_on_the_results": {"notes": ["At Ni1, Ni2, Ni3, Ni4, P1, P2 and P3, a coarser mesh of k-points may change the gradient by up to a quarter, or by 0.04 × 10²¹ V/m² where it is small.", "Where the asymmetry is near 1, Vzz's sign and axis say little."]}, "run_times": {"this_property": ["Our DFT code, r²SCAN single point with electric field gradients, 2 runs (28 atoms): 26 s (240 k-points) and 46 s (144 k-points) on 16 vCPUs."]}}